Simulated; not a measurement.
{"series": "Guests making the same hops into vacancies of amorphous Ru₃₇Ta₃₇N₂₆, in which only the guest changes", "guest": "Si", "host": "amorphous Ru₃₇Ta₃₇N₂₆", "what": "One Si atom on a site of Ru or Ta, hopping into a vacancy of that site's element beside it. A real glass needn't diffuse by vacancies, which can close up, above all when it's warm.", "method": "Plane-wave PAW DFT in our DFT code, in neutral cells at the host's own lattice, with a Gaussian smearing of 0.1 eV and no vibrational terms. r²SCAN relaxed the atoms to about 0.025 eV/Å, and ran climbing-image elastic bands to 0.06, at the one k-point (¼, ¼, ¼) and without the program's default test that a top has only one unstable direction. Its energies are single points with a search for lower electronic states, on a shifted 2×2×2 mesh, with a smooth cutoff centred on 510 eV, and are extrapolated to no smearing. PBEsol and RPBE have the same structures, scaled to the host's volume in that functional, with no relaxation or search of their own, so a very low barrier can come out negative. They start from r²SCAN's state, or for a foreign guest from V to Ni afresh, with a moment on it.", "search": "The learned potential PET-MAD-S 1.6 tried 24 random vacancies, each with up to three of its nearest like atoms. 21 stayed open at both ends of a hop with a barrier, and each took its easiest such hop. r²SCAN ran 12 of them for the host's own atom, and these are among those that it confirmed. So they aren't a fair sample of all its sites, and probably favour that atom over a guest. A guest starts from that atom's band. The potential also relaxed three bowed paths for it, and r²SCAN ran the lowest that went another way, if that was about as low. Other neighbours' hops, and the vacancy's way back round the guest, weren't tried.", "definitions": "The substitution energy is that of exchanging a host atom for the guest, with both elements as reservoirs. It and the binding count from any lower state to which the host relaxed once its atom was put back (host_settled_by_eV). A vacancy's formation energy is against its own element too. The binding is positive where the guest makes the vacancy cheaper to form. The barrier is the path's top over its start. The activation over the host's own atom is the guest's barrier, less that atom's on the same hop and less the binding. An element's reference is its crystal, relaxed in each functional: diamond-type Si; hexagonal close-packed Ru; body-centred cubic Ta. A rate is (kT/h) exp(−barrier/kT), with that prefactor assumed, for a guest that is already at the start. It ignores the hop back, and so is no rate of diffusion. Neighbours lie within 0.45 Å of the sum of the two covalent radii. Charges and volumes are Bader's, and are null where the program warned of unstable basins at or beside the guest, and for Be, whose charges proved erratic. Moments are Hirshfeld's, and in a host that is otherwise no magnet a small one on the cell alone may be an artefact. atoms_near lists those within 3.6 Å of the guest, by their x, y and z from it in Å. band is at the one k-point, and gives each image's distance of the guest from its start in Å, and its energy in eV. Of the other bands, an unfinished one was usually stopped as too high, so its top is no saddle, and one to no well ends under 0.05 eV below its top. band's_warnings are the program's own codes. estimated_change_at_a_relaxed_volume_eV comes from the pressures and the bulk modulus, and isn't included in any value.", "lab_check": "This sort of host hasn't been checked. In metallic glasses, changes between guests in the main method's mean activation over the host's own atom missed those in measured activation energies of diffusion by 105% of their size.", "known_errors": "Sites differ, and one guest's barriers in one host scatter by a median 60% of their mean. A missed path leaves a barrier too high. Twice as many bowed paths from another seed moved 48 barriers by a mean of 0.000 eV (0.0% of their mean size). Going from the one k-point to the mesh moved 1309 barriers of voids and vacancies by a mean of 0.05 eV (5% of their mean size), and a 3×3×3 mesh then moved 16 voids' barriers by a mean of 0.02 eV (1% of their mean size). VASP's r²SCAN, on the same structures, differed from 23 barriers by a mean of 0.005 eV (0.5% of their mean size). The test of a top's order left 13 voids' barriers unchanged, 12 of them in metallic glasses. Three more, in trial cells of nitrides, gave no comparison, as the repeat found a lower start. No larger cell was tried.", "the_host": {"cells": "3 periodic cells with no surface, chosen from four or five for a low energy and no strong Bragg peak, though so small a cell can be partly ordered or demixed. Learned potentials quenched them from the melt (NEP89, under 1 GPa, at about 40 and 100 K/ps), with springs to keep hot anions from pairing. The learned PET-MAD-S 1.6 annealed each briefly and kept whichever of 540 or more local disturbances, swaps of unlike atoms among them, lowered it, and r²SCAN relaxed it to about zero stress. Such a glass can still settle further, and a deposited film can be more porous, less pure or crystalline.", "atoms_in_a_cell": {"N": 28, "Ru": 40, "Ta": 40}, "in_r²SCAN_without_spin": {"density_g_cm3": 13.24, "one_cell's_rough_bulk_modulus_GPa": 230, "states_at_the_Fermi_level_per_eV_and_atom": 0.48, "mean_Bader_charges_e": {"N": -1.59, "Ru": -0.57, "Ta": 1.68}}}, "over_the_hops": {"on_Ru_sites": {"substitution_energy_eV": {"count": 2, "mean": {"PBEsol": -0.59}, "r²SCAN's_range": [-1.1], "methods'_agreement_beyond_0.05_eV": {"on_each_member's_sign": {"agree": 2, "disagree": 0}, "on_each_pair's_order": {"agree": 1, "disagree": 0}}}, "binding_to_the_vacancy_eV": {"count": 1, "mean": {"PBEsol": 0.56, "RPBE": 0.5}, "methods'_agreement_beyond_0.05_eV": {"on_each_member's_sign": {"agree": 1, "disagree": 0}}}, "barrier_eV": {"count": 2, "mean": {"r²SCAN": 1.29, "PBEsol": 1.21, "RPBE": 1.27}, "r²SCAN's_range": [0.56, 2.01], "r²SCAN's_standard_error": 0.73, "methods'_agreement_beyond_0.05_eV": {"on_each_member's_sign": {"agree": 2, "disagree": 0}, "on_each_pair's_order": {"agree": 1, "disagree": 0}}}, "activation_over_the_host's_own_atom_eV": {"count": 1, "mean": {"r²SCAN": -0.58, "PBEsol": -0.69, "RPBE": -0.64}, "methods'_agreement_beyond_0.05_eV": {"on_each_member's_sign": {"agree": 1, "disagree": 0}}}}, "on_Ta_sites": {"substitution_energy_eV": {"count": 2, "mean": {"PBEsol": 1.45, "RPBE": 1.46}, "r²SCAN's_range": [1.51], "r²SCAN's_standard_error": 0.02, "methods'_agreement_beyond_0.05_eV": {"on_each_member's_sign": {"agree": 2, "disagree": 0}, "on_each_pair's_order": {"agree": 0, "disagree": 0, "too_close_to_tell": 1}}}, "binding_to_the_vacancy_eV": {"count": 2, "mean": {"PBEsol": 0.56, "RPBE": 0.46}, "r²SCAN's_range": [0.08], "r²SCAN's_standard_error": 0.33, "methods'_agreement_beyond_0.05_eV": {"on_each_member's_sign": {"agree": 2, "disagree": 0}, "on_each_pair's_order": {"agree": 1, "disagree": 0}}}, "barrier_eV": {"count": 2, "mean": {"PBEsol": 0.71}, "r²SCAN's_range": [0.24], "r²SCAN's_standard_error": 0.53, "methods'_agreement_beyond_0.05_eV": {"on_each_member's_sign": {"agree": 2, "disagree": 0}, "on_each_pair's_order": {"agree": 1, "disagree": 0}}}, "activation_over_the_host's_own_atom_eV": {"count": 2, "mean": {"r²SCAN": -1.15, "PBEsol": -1.41, "RPBE": -1.22}, "r²SCAN's_range": [-1.38], "r²SCAN's_standard_error": 0.24, "methods'_agreement_beyond_0.05_eV": {"on_each_member's_sign": {"agree": 2, "disagree": 0}, "on_each_pair's_order": {"agree": 1, "disagree": 0}}}}}, "hops": [{"hop": 1, "cell": 1, "between_sites_of": "Ru", "no_binding": "Beside the vacancy the guest led to an arrangement that is lower for the host's own atom too, and that gain would count as binding.", "barrier_eV": {"r²SCAN": 0.56, "RPBE": 0.69}, "end_over_start_eV": {"r²SCAN": -0.25, "PBEsol": -0.39, "RPBE": -0.08}, "substitution_energy_eV": {"r²SCAN": -1.1, "PBEsol": -1.36, "RPBE": -1.12}, "barrier_of_the_host's_own_atom_eV": {"r²SCAN": 0.83, "RPBE": 0.73}, "vacancy's_formation_energy_with_no_guest_eV": {"PBEsol": 1.61, "RPBE": 1.44}, "log10_of_the_hop's_rate_per_s": {"100 °C": {"r²SCAN": 5.3, "PBEsol": 6.1, "RPBE": 3.6, "spread": 2.5}, "400 °C": {"r²SCAN": 8.9, "PBEsol": 9.4, "RPBE": 8.0, "spread": 1.4}}, "in_r²SCAN": {"with_no_vacancy": {"distance_from_the_site_Å": 0.2, "neighbours": {"Ru": {"count": 5, "shortest_Å": 2.38, "mean_Å": 2.51}, "Ta": {"count": 4, "shortest_Å": 2.71, "mean_Å": 2.75}}, "charge_e": 0.07, "volume_Å³": 12.7, "moment_μB": 0.0}, "at_the_start": {"neighbours": {"Ru": {"count": 5, "shortest_Å": 2.41, "mean_Å": 2.52}, "Ta": {"count": 4, "shortest_Å": 2.61, "mean_Å": 2.7}}, "charge_e": -0.04, "volume_Å³": 13.1, "moment_μB": 0.0}, "at_the_top": {"neighbours": {"Ru": {"count": 3, "shortest_Å": 2.39, "mean_Å": 2.46}, "Ta": {"count": 4, "shortest_Å": 2.66, "mean_Å": 2.76}}, "charge_e": -0.06, "volume_Å³": 14.9, "moment_μB": 0.0, "atoms_near": "Ru 0.18 -0.86 2.22; Ru -1.57 1.39 -1.35; Ru -0.49 -2.45 0.01; Ta 0.69 0.58 -2.51; Ta 2.14 1.60 0.14; Ta -2.42 -0.65 1.01; Ta -1.75 -1.15 -2.17; Ru 1.01 1.86 2.32; Ru -1.48 1.24 2.52; Ta -0.79 3.29 0.54; Ru 3.02 -0.71 -1.62; Ta 1.30 -2.43 -2.23"}, "moving_most_across_the_top": "the guest", "at_the_end": {"neighbours": {"Ru": {"count": 4, "shortest_Å": 2.37, "mean_Å": 2.5}, "Ta": {"count": 5, "shortest_Å": 2.6, "mean_Å": 2.78}}, "charge_e": -0.11, "volume_Å³": 13.9, "moment_μB": 0.0}, "jump_Å": 2.38, "neighbours_left_behind": 5, "other_atoms_that_moved_over_1_Å": ["Ta 1.1"], "band": [[0.0, 0.0], [0.1, 0.12], [0.2, 0.33], [0.7, 0.52], [1.3], [1.8, 0.14], [2.2, -0.11], [2.3, -0.05], [2.4, -0.27]], "moved_with_spin": false, "rise_in_the_cell's_pressure_from_start_to_top_GPa": -0.32, "estimated_change_at_a_relaxed_volume_eV": {"barrier": -0.02}}}, {"hop": 2, "cell": 1, "between_sites_of": "Ta", "barrier_eV": {"PBEsol": 1.19, "RPBE": 1.21}, "end_over_start_eV": {"r²SCAN": 0.71, "PBEsol": 0.62}, "substitution_energy_eV": {"PBEsol": 1.5, "RPBE": 1.51}, "binding_to_the_vacancy_eV": {"PBEsol": 0.92, "RPBE": 0.72}, "activation_over_the_host's_own_atom_eV": {"PBEsol": -1.17, "RPBE": -1.09}, "barrier_of_the_host's_own_atom_eV": {"PBEsol": 1.43, "RPBE": 1.57}, "vacancy's_formation_energy_with_no_guest_eV": {"r²SCAN": 2.0, "PBEsol": 2.26, "RPBE": 1.8}, "log10_of_the_hop's_rate_per_s": {"100 °C": {"r²SCAN": -4.7, "PBEsol": -3.2, "RPBE": -3.4, "spread": 1.5}, "400 °C": {"r²SCAN": 3.4, "PBEsol": 4.2, "RPBE": 4.1, "spread": 0.8}}, "in_r²SCAN": {"with_no_vacancy": {"distance_from_the_site_Å": 0.3, "neighbours": {"N": {"count": 1, "shortest_Å": 1.88, "mean_Å": 1.88}, "Ru": {"count": 3, "shortest_Å": 2.44, "mean_Å": 2.48}, "Ta": {"count": 5, "shortest_Å": 2.66, "mean_Å": 2.97}}, "charge_e": 1.01, "volume_Å³": 10.4, "moment_μB": 0.0}, "at_the_start": {"neighbours": {"N": {"count": 2, "shortest_Å": 1.78, "mean_Å": 1.8}, "Ru": {"count": 3, "shortest_Å": 2.4, "mean_Å": 2.43}, "Ta": {"count": 2, "shortest_Å": 2.8, "mean_Å": 2.88}}, "charge_e": 1.71, "volume_Å³": 9.1, "moment_μB": 0.0, "atoms_near": "N -0.91 -1.50 0.30; N -1.30 1.25 -0.22; Ru 1.83 -0.59 -1.43; Ru 0.18 2.15 1.07; Ru 0.21 1.78 -1.70; Ta 0.54 -2.67 -0.66; Ta 2.70 0.98 0.68; N 1.27 -2.63 1.36; Ta -2.16 1.68 2.04; N -1.87 -0.51 2.83; Ta -0.71 -2.46 2.30; Ta -2.64 -2.12 -0.70; Ru 1.70 -1.21 2.91"}, "at_the_top": {"neighbours": {"N": {"count": 2, "shortest_Å": 1.82, "mean_Å": 2.03}, "Ru": {"count": 3, "shortest_Å": 2.3, "mean_Å": 2.41}, "Ta": {"count": 2, "shortest_Å": 2.6, "mean_Å": 2.78}}, "charge_e": 1.36, "volume_Å³": 10.5, "moment_μB": 0.0, "atoms_near": "N -0.64 -1.09 1.30; N -0.90 1.78 1.05; Ru 0.56 2.18 -0.48; Ru 2.36 -0.19 -0.24; Ru 0.60 -1.50 -2.00; Ta 0.86 -2.39 0.57; Ta -2.34 -1.76 0.36; N -2.88 -0.36 -1.12; Ru 1.73 1.08 -2.45; Ru 0.56 2.71 2.18; Ta -1.89 -1.38 -2.66"}, "moving_most_across_the_top": "the guest", "at_the_end": {"neighbours": {"N": {"count": 1, "shortest_Å": 1.79, "mean_Å": 1.79}, "Ru": {"count": 5, "shortest_Å": 2.3, "mean_Å": 2.52}, "Ta": {"count": 2, "shortest_Å": 2.69, "mean_Å": 2.87}}, "charge_e": 1.23, "volume_Å³": 10.0, "moment_μB": 0.0}, "jump_Å": 2.21, "neighbours_left_behind": 3, "other_atoms_that_moved_over_1_Å": ["N 1.2"], "band": [[0.0, 0.0], [0.2, 0.22], [0.8, 0.88], [1.3, 1.18], [1.6, 1.03], [1.8, 0.94], [2.0, 0.87], [2.1, 0.81], [2.1, 0.77], [2.2, 0.71]], "other_bands'_tops_eV": ["1.18"], "moved_with_spin": false, "rise_in_the_cell's_pressure_from_start_to_top_GPa": 0.14, "estimated_change_at_a_relaxed_volume_eV": {"barrier": 0.01}}}, {"hop": 3, "cell": 2, "between_sites_of": "Ta", "doubts": ["Some of these results are doubtful; see the notes after them."], "barrier_eV": {"r²SCAN": 0.24, "PBEsol": 0.22, "RPBE": 0.28}, "end_over_start_eV": {"r²SCAN": -0.16, "PBEsol": -0.06, "RPBE": -0.22}, "substitution_energy_eV": {"r²SCAN": 1.51, "PBEsol": 1.39, "RPBE": 1.41}, "binding_to_the_vacancy_eV": {"r²SCAN": 0.08, "PBEsol": 0.19, "RPBE": 0.2}, "activation_over_the_host's_own_atom_eV": {"r²SCAN": -1.38, "PBEsol": -1.64, "RPBE": -1.35}, "barrier_of_the_host's_own_atom_eV": {"r²SCAN": 1.54, "PBEsol": 1.68, "RPBE": 1.43}, "vacancy's_formation_energy_with_no_guest_eV": {"r²SCAN": 2.91, "PBEsol": 3.19, "RPBE": 2.65}, "log10_of_the_hop's_rate_per_s": {"100 °C": {"r²SCAN": 9.7, "PBEsol": 9.9, "RPBE": 9.2, "spread": 0.7}, "400 °C": {"r²SCAN": 11.4, "PBEsol": 11.5, "RPBE": 11.1, "spread": 0.4}}, "in_r²SCAN": {"with_no_vacancy": {"distance_from_the_site_Å": 0.3, "neighbours": {"N": {"count": 3, "shortest_Å": 1.77, "mean_Å": 1.8}, "Ru": {"count": 2, "shortest_Å": 2.49, "mean_Å": 2.6}, "Ta": {"count": 4, "shortest_Å": 2.84, "mean_Å": 2.98}}, "charge_e": 2.26, "volume_Å³": 6.4, "moment_μB": 0.0}, "at_the_start": {"neighbours": {"N": {"count": 3, "shortest_Å": 1.74, "mean_Å": 1.8}, "Ru": {"count": 2, "shortest_Å": 2.54, "mean_Å": 2.56}, "Ta": {"count": 3, "shortest_Å": 2.95, "mean_Å": 3.05}}, "charge_e": 2.27, "volume_Å³": 6.7, "moment_μB": 0.0}, "at_the_top": {"neighbours": {"N": {"count": 3, "shortest_Å": 1.74, "mean_Å": 1.94}, "Ru": {"count": 2, "shortest_Å": 2.43, "mean_Å": 2.47}, "Ta": {"count": 3, "shortest_Å": 2.88, "mean_Å": 3.07}}, "charge_e": 2.03, "volume_Å³": 7.9, "moment_μB": 0.0, "atoms_near": "N -0.55 -1.43 0.82; N 1.77 -0.16 0.48; N 0.26 1.93 1.12; Ru 0.12 0.35 -2.40; Ru -2.15 0.69 -1.12; Ta 2.46 0.74 -1.31; Ta -2.58 -1.69 0.56; Ta 2.19 1.57 1.71; Ru -1.98 -1.60 -2.14; Ru -1.40 3.06 0.09; Ta -0.12 -3.32 1.00; Ta -3.04 1.27 1.18"}, "moving_most_across_the_top": "N, 2.2 Å from the guest", "at_the_end": {"neighbours": {"N": {"count": 1, "shortest_Å": 1.69, "mean_Å": 1.69}, "Ru": {"count": 3, "shortest_Å": 2.22, "mean_Å": 2.35}, "Ta": {"count": 2, "shortest_Å": 2.66, "mean_Å": 2.94}}, "charge_e": 1.51, "volume_Å³": 10.9, "moment_μB": 0.0}, "jump_Å": 1.35, "neighbours_left_behind": 4, "other_atoms_that_moved_over_1_Å": [], "band": [[0.0, 0.0], [0.0, 0.05], [0.2, 0.22], [0.5, -0.07], [0.6, -0.06], [1.1, 0.11], [1.4, -0.13], [1.3, -0.13], [1.4, -0.18]], "other_bands'_tops_eV": ["0.22"], "moved_with_spin": false, "rise_in_the_cell's_pressure_from_start_to_top_GPa": 0.01, "estimated_change_at_a_relaxed_volume_eV": {"barrier": 0.0}}, "notes_on_the_results": {"doubts": ["At the end, the guest lies over 1 Å from its place in the hop of the host's own atom."]}}, {"hop": 4, "cell": 3, "between_sites_of": "Ru", "barrier_eV": {"r²SCAN": 2.01, "PBEsol": 1.91, "RPBE": 1.84}, "end_over_start_eV": {"r²SCAN": 1.58, "PBEsol": 1.48, "RPBE": 1.41}, "substitution_energy_eV": {"PBEsol": 0.18, "RPBE": 0.37}, "binding_to_the_vacancy_eV": {"PBEsol": 0.56, "RPBE": 0.5}, "activation_over_the_host's_own_atom_eV": {"r²SCAN": -0.58, "PBEsol": -0.69, "RPBE": -0.64}, "barrier_of_the_host's_own_atom_eV": {"r²SCAN": 2.09, "PBEsol": 2.05, "RPBE": 1.98}, "vacancy's_formation_energy_with_no_guest_eV": {"r²SCAN": 0.49, "RPBE": 0.46}, "log10_of_the_hop's_rate_per_s": {"100 °C": {"r²SCAN": -14.3, "PBEsol": -12.9, "RPBE": -12.0, "spread": 2.3}, "400 °C": {"r²SCAN": -1.9, "PBEsol": -1.2, "RPBE": -0.7, "spread": 1.2}}, "in_r²SCAN": {"with_no_vacancy": {"distance_from_the_site_Å": 0.3, "neighbours": {"N": {"count": 1, "shortest_Å": 1.86, "mean_Å": 1.86}, "Ru": {"count": 4, "shortest_Å": 2.67, "mean_Å": 2.74}, "Ta": {"count": 5, "shortest_Å": 2.57, "mean_Å": 2.77}}, "charge_e": 0.16, "volume_Å³": 13.5, "moment_μB": 0.0}, "at_the_start": {"neighbours": {"N": {"count": 1, "shortest_Å": 1.84, "mean_Å": 1.84}, "Ru": {"count": 4, "shortest_Å": 2.67, "mean_Å": 2.72}, "Ta": {"count": 5, "shortest_Å": 2.57, "mean_Å": 2.77}}, "charge_e": 0.23, "volume_Å³": 13.5, "moment_μB": 0.0, "atoms_near": "N 0.69 -1.65 -0.46; Ta -1.76 -0.02 1.88; Ta -0.82 1.40 -2.12; Ru -1.22 2.28 0.66; Ta 1.44 2.24 -0.55; Ru -2.63 0.19 -0.67; Ru 0.80 1.40 2.21; Ru -0.69 -1.55 -2.15; Ta 0.91 -1.16 2.46; N 1.30 1.15 -2.43; Ta -1.17 -2.79 0.13; Ta 1.95 -2.06 -2.12; N 0.02 -3.00 1.90"}, "at_the_top": {"neighbours": {"N": {"count": 1, "shortest_Å": 1.83, "mean_Å": 1.83}, "Ru": {"count": 2, "shortest_Å": 2.6, "mean_Å": 2.77}, "Ta": {"count": 6, "shortest_Å": 2.65, "mean_Å": 2.86}}, "charge_e": 0.64, "volume_Å³": 13.2, "moment_μB": 0.0, "atoms_near": "N 0.83 -1.27 1.03; N -1.36 -1.78 -0.74; Ru -1.08 1.39 1.92; Ta -0.58 2.48 -0.73; Ta 1.63 0.38 2.16; Ta 1.10 0.71 -2.48; Ta -0.97 -1.16 2.37; Ru 2.32 1.78 -0.17; N 2.02 -1.17 -1.83; Ta -0.02 -1.92 -2.28; N -0.86 1.30 -2.59; Ta -0.24 -3.14 0.51; N 1.30 2.75 -1.74"}, "moving_most_across_the_top": "the guest", "at_the_end": {"neighbours": {"N": {"count": 1, "shortest_Å": 1.88, "mean_Å": 1.88}, "Ru": {"count": 1, "shortest_Å": 2.4, "mean_Å": 2.4}, "Ta": {"count": 7, "shortest_Å": 2.62, "mean_Å": 2.77}}, "charge_e": 0.21, "volume_Å³": 14.8, "moment_μB": 0.0}, "jump_Å": 3.47, "neighbours_left_behind": 10, "other_atoms_that_moved_over_1_Å": ["N 1.0"], "band": [[0.0, 0.0], [0.7, 0.61], [1.4, 1.67], [2.0, 2.02], [2.4, 1.67], [2.8, 1.69], [3.2, 1.03], [3.2, 1.53], [3.5, 1.5]], "band's_warnings": ["neb_end_point"], "moved_with_spin": false, "rise_in_the_cell's_pressure_from_start_to_top_GPa": 0.23, "estimated_change_at_a_relaxed_volume_eV": {"barrier": 0.01}}}], "run_times": ["r²SCAN relaxations and elastic bands in our DFT code, for a hop into a vacancy, 4 runs (107 atoms): 36 to 71 s each on one H200.", "searches for lower electronic states, and single points in r²SCAN, PBEsol and RPBE, in our DFT code, 6 runs (107 to 108 atoms): 45 to 153 s each on one H200.", "a search for paths on the learned potential PET-MAD-S 1.6, 4 runs (107 atoms): 671 to 835 s each on 4 vCPUs (AMD EPYC).", "r²SCAN relaxations and elastic bands in our DFT code, for a hop into a vacancy, 4 runs (107 atoms): 56 to 129 s each on one H100.", "searches for lower electronic states, and single points in r²SCAN, PBEsol and RPBE, in our DFT code, 9 runs (107 to 108 atoms): 45 to 165 s each on one H100.", "r²SCAN relaxations in our DFT code, of a guest on the host's site, 4 runs (108 atoms): 289 to 632 s each on 8 vCPUs (Intel Xeon).", "r²SCAN relaxation of an element's crystal in our DFT code, 3 runs (1 to 2 atoms): 6 to 12 s each on 8 vCPUs (AMD EPYC).", "PBEsol relaxation of an element's crystal in our DFT code, 3 runs (1 to 2 atoms): 5 to 9 s each on 8 vCPUs (AMD EPYC).", "RPBE relaxation of an element's crystal in our DFT code, 3 runs (1 to 2 atoms): 6 to 9 s each on 8 vCPUs (AMD EPYC)."]}